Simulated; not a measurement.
{"formula": "Gd2Si2O7", "space_group": "P2_1/c", "property": "relaxed structure and formation energy", "method": {"name": "r²SCAN", "program": "dft", "known_error": "On oxides and halides in our tests, it missed measured formation enthalpies by 0.07 eV per atom and volumes by 1% on average. Its competing phases and elements may have used any of our builds. Put on one zero, their energies agreed within 0.13 meV per atom in nine of ten, but about one magnetic run in fifty ended in another state."}, "notes": ["A learned potential took the relaxation's first steps, and DFT finished it. No distortion of lower symmetry was looked for, except any that an order of spins or orbitals brings, so the crystal may be unstable against one.", "The hull is built from a list of measured and predicted phases of these elements, in the same method. Most of those were relaxed by a learned potential and then loosely by DFT, which in a few left the potential's cell as it was.", "A label such as O1 counts that element's sites, in the structure's order.", "A crystal with this formula and space group has been made, but this one began from another, predicted structure, and needn't have the same arrangement of atoms.", "The formation energy is relative to ferromagnetic hcp Gd, diamond Si and O₂ molecules.", "The gap in r²SCAN is typically 20 to 30% too narrow, by our tests.", "r²SCAN can choose the wrong magnetic order, or give one to a crystal that really has none."], "caution": "Some of these results are doubtful; see the notes after them.", "values": {"formation_energy_eV_per_atom": -3.435, "energy_above_hull_meV_per_atom": 9, "cohesive_energy_eV_per_atom": 6.82, "band_gap_eV": 5.03, "gap_is_direct": true, "least_direct_gap_eV": 5.03, "density_g_per_cm3": 5.47, "volume_Å3_per_atom": 13.31, "magnetic_order": "antiferromagnetic", "kind_of_order_is_decided_in_this_method": true, "net_moment_μB_per_formula_unit": 0.0, "dimensions_of_bonding": 3, "is_polar": false, "nearest_neighbours_Å": {"Si–O": 1.62, "Gd–O": 2.29}, "neighbours": {"Gd": "6 O at 2.29 to 2.36 Å", "Si": "4 O (2 at 1.62 and 2 at 1.64 Å) [SiO₄ tetrahedron]", "O1": "2 Si at 1.64 Å (180° apart)", "O2": "1 Si at 1.62 Å and 2 Gd at 2.29 and 2.31 Å", "O3": "1 Si at 1.64 Å and 2 Gd at 2.30 and 2.36 Å", "O4": "1 Si at 1.62 Å and 2 Gd at 2.29 and 2.34 Å"}, "shortest_distances_of_other_pairs_Å": {"Si–Si": 3.28, "Gd–Si": 3.4, "Gd–Gd": 3.59}, "lowest_mixture_of_other_formulas": [{"formula": "Gd2SiO5", "space_group": "P2_1/c", "share_of_atoms": 0.727, "formation_energy_eV_per_atom": -3.57, "structure_is_from": "the Materials Project"}, {"formula": "SiO2", "space_group": "P3_221", "share_of_atoms": 0.273, "formation_energy_eV_per_atom": -3.021, "structure_is_from": "the Materials Project"}], "energy_above_that_mixture_meV_per_atom": -15}, "measured": ["Measured on Gd2Si2O7 (Pna21): density 5.33 g/cm³ (directly measured density).", "Measured on Gd2Si2O7 (type E (orthorhombic), Pna21): density 5.38 g/cm³ (powder, 293 K, pycnometer).", "Measured on Gd2Si2O7 (phase not stated): density 5.34 g/cm³.", "Measured on Gd2Si2O7 (P-1): volume 12.29 Å³/atom (diffraction)."], "structure": {"cell": {"a": 4.71, "b": 11.03, "c": 5.668, "beta": 95.92}, "sites": [["Gd", "4e", 0.3861, 0.1499, 0.5933], ["Si", "4e", 0.1397, 0.6111, 0.3587], ["O", "2a", 0, 0, 0], ["O", "4e", 0.1177, 0.1999, 0.2468], ["O", "4e", 0.2922, 0.5526, 0.1379], ["O", "4e", 0.3741, 0.6815, 0.5389]], "relaxed_in": "r²SCAN", "before_relaxation": {"source": "a calculated one from the Open Quantum Materials Database", "space_group": "P2_1/c", "cell": {"a": 4.694, "b": 10.926, "c": 5.599, "beta": 95.8}, "sites": [["Gd", "4e", 0.3838, 0.1487, 0.5956], ["Si", "4e", 0.14, 0.6127, 0.3569], ["O", "2a", 0, 0, 0], ["O", "4e", 0.1172, 0.203, 0.2508], ["O", "4e", 0.2915, 0.5532, 0.1314], ["O", "4e", 0.3777, 0.6825, 0.5397]]}}, "notes_on_the_results": {"notes": ["Through its 6 O, Gd shares edges with 3 Gd, and corners with 6 Si. Through its 4 O, Si shares corners with 6 Gd and 1 Si (Si–O–Si 180°).", "The crystal lies 9 meV per atom above another structure of this formula, a measured one (COD 8103805) in space group P-1. That structure has a formation energy of −3.444 eV per atom and 12.3 Å³ per atom, and is listed with 44 atoms in its primitive cell. On its own mesh of k-points, that structure's gap is 4.4 eV in r²SCAN (a full calculation may find another magnetic order, and a gap that differs by about 1 eV).", "The relaxed crystal is itself among the listed phases.", "The band gap is direct, at the zone-boundary point k = (0.5, 0, 0). The conduction bands are as low at the zone-boundary point k = (0.5, 0.5, −0.5), to within 0.01 eV. Here k is in the reciprocal axes of the conventional cell."]}, "run_times": {"relaxation_and_ground_state": ["The learned potential PET-OMat, first guess at the structure, which DFT may not use (22 atoms): 13 s on 4 vCPUs (Intel Xeon).", "r²SCAN single point, 6 runs (22 atoms, spin-polarised): from 19 s to 33 s (both of those: 30 k-points, light settings) on 4 vCPUs (AMD EPYC), summing to 2.5 min.", "r²SCAN single point, 13 runs (spin-polarised): from 9 s (44 atoms, 15 k-points, light settings) to 54 s (22 atoms, 144 k-points) on 16 vCPUs, summing to 4.0 min.", "r²SCAN relaxation (22 atoms, 40 k-points, spin-polarised, 5 steps): 26 s on 16 vCPUs (AMD EPYC).", "r²SCAN single point with band energies, 3 runs (22 atoms, 144 k-points, spin-polarised): from 28 s (bands at 10 k-points) to 59 s (bands at 89 k-points) on 16 vCPUs (AMD EPYC), summing to 2.0 min.", "Together these used 1.9 vCPU-hours."]}}